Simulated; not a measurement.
{"formula": "MnAl2", "space_group": "Pnma", "property": "plasma frequency and Fermi velocity", "method": {"name": "r²SCAN", "program": "The DFT code and BoltzTraP2 26.3.1", "known_error": "In our tests on 28 metals, its plasma frequencies missed the measured ones by 13% in the median and were mostly too high, most of all in the magnets Fe and FeSn, at 1.7 and 2.6 times the measured."}, "notes": ["BoltzTraP2 interpolated the bands from 531 irreducible k-points. The sums over the Fermi surface are at 300 K, without spin–orbit coupling. The plasma frequency is Drude's, unscreened. All electrons are taken to have one mean free path λ, which isn't calculated. Correlations that make electrons heavier are left out.", "These are the figures of the magnetic order that is given, and can change much with that order.", "The remaining notes are on the crystal's structure and ground state.", "A non-collinear magnetic order, of which none was calculated, may be lower.", "r²SCAN can give a metal moments that are too large, or that the real one lacks, and can choose the wrong order."], "caution": "The crystal's structure or ground state is in some doubt; see the notes after the results.", "values": {"plasma_frequency_eV": 2.46, "rms_fermi_velocity_1e5_m_per_s": 2.99, "resistivity_times_mean_free_path_1e-16_ohm_m2": 26.0, "lowest_plasma_frequency_eV": 2.22, "highest_plasma_frequency_eV": 2.7, "resistivity_times_mean_free_path_along_best_axis_1e-16_ohm_m2": 22.0, "resistivity_times_mean_free_path_along_worst_axis_1e-16_ohm_m2": 29.6}, "structure": {"cell": {"a": 5.36, "b": 3.859, "c": 8.222}, "sites": [["Mn", "4c", 0.1446, 0.25, 0.1027], ["Al", "4c", 0.1115, 0.25, 0.7678], ["Al", "4c", 0.1415, 0.25, 0.4285]], "relaxed_in": "r²SCAN", "starting_structure": "a calculated one from the Alexandria database"}, "ground_state": {"method": "r²SCAN", "program": "dft", "energy_above_hull_meV_per_atom": 9, "magnetic_order": "antiferromagnetic"}, "notes_on_the_results": {"notes": ["The plasma frequency is 2.70 eV along c, 2.44 along a and 2.22 along b, with a root mean square of 2.46. On their own k-mesh, these sums have 0.37 states per eV and atom at the Fermi level.", "The resistivity times λ is 22.0 × 10⁻¹⁶ Ω m² along c, 27.4 along a and 29.6 along b, with a harmonic mean of 26.0.", "The remaining notes are on the crystal's structure and ground state.", "Against the structure on which the magnetic orders were first compared, the lowest one's relaxation strains the crystal by up to 2.3% and shifts atoms by up to 0.12 Å."]}, "run_times": {"this_property": ["r²SCAN single point with band energies, 5 runs (12 atoms, 540 k-points, spin-polarised): from 16 s (bands at 210 k-points) to 63 s (bands at 320 k-points) on 16 vCPUs, summing to 2.6 min.", "BoltzTraP2, band interpolation and Boltzmann transport, 3 runs (12 atoms, 12 bands): from 4 s (90 irreducible k-points) to 5 s (531 irreducible k-points) on 4 vCPUs (Intel Xeon), summing to 13 s.", "Together these used 42 vCPU-minutes."]}}